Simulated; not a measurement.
{"formula": "FeCoGaSi", "space_group": "F-43m", "property": "altermagnetism and spin splitting", "method": {"name": "r²SCAN", "program": "dft", "known_error": "Its classing of a given order agreed with a second analysis for all 137 antiferromagnets in our tests, so it is as sure as the calculated order and structure."}, "notes": ["The remaining notes are on the crystal's structure and ground state.", "r²SCAN puts the magnetic metals Cr, Fe and Co too low in energy beside many of their compounds, so one that has been made can seem unstable, most of all where that element is among its competing phases.", "r²SCAN can give a metal moments that are too large, or that the real one lacks, and can choose the wrong order."], "caution": "The crystal's structure or ground state is in some doubt; see the notes after the results.", "values": {"is_altermagnet": false, "largest_spin_moment_within_a_sphere_μB": 1.19}, "structure": {"cell": {"a": 5.605}, "sites": [["Fe", "4a", 0, 0, 0], ["Co", "4b", 0.5, 0.5, 0.5], ["Ga", "4c", 0.25, 0.25, 0.25], ["Si", "4d", 0.75, 0.75, 0.75]], "relaxed_in": "r²SCAN", "starting_structure": "a calculated one from the Alexandria database"}, "ground_state": {"method": "r²SCAN", "program": "dft", "energy_above_hull_meV_per_atom": 139, "magnetic_order": "antiferromagnetic"}, "notes_on_the_results": {"notes": ["In the calculated order, spins are opposed in 2/3 of the Fe–Fe pairs at 3.96 Å and in none at 5.61 Å. The real crystal's pattern can be another.", "It isn't an altermagnet, since a translation takes one spin's atoms to the other's, which makes the two spins' bands the same at every k-point. None of the orders that were searched is one.", "The remaining notes are on the crystal's structure and ground state.", "In its magnetic order, a distortion strains the crystal by up to 1.6%, which is averaged out in the structure that is given."]}}